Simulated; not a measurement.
{"formula": "Pd4Au3Ge", "space_group": "I4/mmm", "property": "orbital make-up of the electronic states", "method": {"name": "r²SCAN, with Löwdin's projections of the states", "program": "our DFT code", "known_error": "In our tests on 61 crystals, our DFT code and VASP agreed within 0.05 eV on a centre and 1 point on a share nine times in ten, but another choice of orbitals often changes a share by 10 to 60% of itself, and typically moves a centre by 0.1 eV, or by 0.3 for an early metal's d and 0.7 for a metal's p."}, "notes": ["Our DFT code projects the states on free atoms' orbitals, made orthogonal by Löwdin's method, and our own script averages over energy, so counts and shares are approximate.", "A shell's centre is the mean energy of the middle 80% of its filled states, over all its element's atoms, and its marks are the means around their 10% and 90% points. Its count includes its share of the bonds, so a formally empty shell has one too.", "Energies are from the Fermi level, and states are counted down to −12 eV, or −17 for Ge 4s and Ge 4p. A shell may have gaps between its marks, so its centre is a mean and needn't be a level. Weight in a distant band can pull a mark far out, and the centre too.", "Densities of states are of both spins, and are converged to about 5%, except beside narrow peaks and in dips. Those at the Fermi level are averaged over about 0.1 eV, so beside a steep edge they take in its tail.", "The rest of the states lies in shells that aren't named, such as most elements' outer s, or in no orbital, as between the atoms. Most metals' empty p shells aren't projected on, so their neighbours' counts and shares take in part of that weight.", "These states are calculated without spin–orbit coupling, which would split Au 5d."], "values": {"filled_shells": {"Pd 4d": {"electrons_per_atom": 9.4, "centre_eV": -2.81, "lower_mark_eV": -5.4, "upper_mark_eV": -1.2}, "Au 5d": {"electrons_per_atom": 9.7, "centre_eV": -4.26, "lower_mark_eV": -5.9, "upper_mark_eV": -1.8}, "Ge 4s": {"electrons_per_atom": 1.5, "centre_eV": -9.12, "lower_mark_eV": -10.7, "upper_mark_eV": -2.2}, "Ge 4p": {"electrons_per_atom": 2.6, "centre_eV": -4.56, "lower_mark_eV": -6.8, "upper_mark_eV": -1.1}}, "states_at_the_fermi_level_per_eV_per_atom": 0.41, "mean_states_per_eV_per_atom_in_ranges_from_the_fermi_level": {"−1.5 to 0 eV": 0.81, "−0.3 to 0 eV": 0.31, "0 to 0.3 eV": 0.39, "0 to 1.5 eV": 0.35}, "shares_at_the_fermi_level_percent": {"Pd 4d": 40, "Ge 4p": 18, "Au 5d": 14, "Ge 4s": 2, "the rest": 27}, "states_at_the_fermi_level_per_eV_per_atom_of_its_element": {"Pd 4d": 0.33, "Au 5d": 0.15, "Ge 4s": 0.065, "Ge 4p": 0.59}}, "structure": {"cell": {"a": 4.213, "c": 14.319}, "sites": [["Pd", "8g", 0, 0.5, 0.1174], ["Au", "2a", 0, 0, 0], ["Au", "4e", 0, 0, 0.249], ["Ge", "2b", 0, 0, 0.5]], "relaxed_in": "r²SCAN", "starting_structure": "a calculated one from the Alexandria database"}, "ground_state": {"method": "r²SCAN", "program": "our DFT code", "energy_above_hull_meV_per_atom": 70, "magnetic_order": "none"}, "notes_on_the_results": {"notes": ["Within 1.5 eV of the Fermi level the density of states, per eV and atom and averaged over about 0.1 eV, is highest (1.52) at −1.35 eV. Within 1.5 eV of the Fermi level it is lowest (0.14) at −0.40 eV."]}, "run_times": {"this_property": ["Our DFT code, r²SCAN single point with density of states (8 atoms, 9×9×9 k-mesh, 16×16×16 k-mesh for the density of states): 21 s on 16 vCPUs (AMD EPYC)."]}}